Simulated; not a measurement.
{"property": "capture of carriers at a defect's level", "host": "wurtzite AlN", "formula": "AlN", "space_group": "P6_3mc", "defect": "Ga on a site of Al next to an interstitial N", "symbol": "Ga_Al–N_i", "level": "(0/-1)", "series": ["Capture at the levels of Ga_Al–N_i in wurtzite AlN", "Capture at the (0/-1) level of Ga_Al in wurtzite AlN, alone and with a neighbouring defect", "Capture at the (0/-1) level of N_i in wurtzite AlN, alone and with a neighbouring defect"], "method": "Every value is calculated by DFT, and not measured, in our plane-wave PAW DFT code. Each is under its method's name: the screened hybrid HSE06; DD-r²SCAN, which is r²SCAN with a share of 1/ε∞ = 0.236 of unscreened exact exchange; the middle-range hybrid HISS; or plain r²SCAN, whose gap is too narrow. The cell has 160 sites, on r²SCAN's lattice, with one mean-value k-point and smooth cutoffs centred on 480 eV (HSE06 and HISS) and 510 eV (DD-r²SCAN and r²SCAN). Each charge's start came from a search of many sites, shapes and spins in r²SCAN and HSE06, on an earlier build. HSE06 relaxed those starts. To find two states that a downhill path joins, one charge's structure is then given the other charge and relaxed. Each method relaxed both states at those spins, and followed each along the line through the minima, with closed shells kept unpolarised. Lower electronic states were searched for at both minima's structures, and not at the other points. The points take a looser SCF tolerance than the default, which moved a test's energy by under 0.2 meV. Where the carrier leaves its orbital on the defect, the difference of the two curves is extended as a straight line. Levels have Kumagai and Oba's correction (Phys. Rev. B 89, 195205), and count from that method's own band edges. The ions beyond the cell are added, as a second vibration that a point charge displaces, to the relaxation energies, Huang–Rhys factors, light, barriers and cross-sections. Cross-sections follow Alkauskas, Yan and Van de Walle (Phys. Rev. B 90, 075202), on each method's anharmonic curves. All take HSE06's electron–phonon coupling with the bands within 26 meV of the edge, uncorrected for the cell's charge, and a point charge's Sommerfeld factor at HSE06's harmonic mean mass. That analysis is by our own code. There is no spin–orbit coupling, dispersion term, vibrational entropy or narrowing of the gap by vibrations.", "lab_check": {"result": "This kind missed most of the marks that were set before it was compared with measurements. Only its levels passed. The figures are HSE06's, mostly for Si, Ge and GaN, and no gate oxide or silicon nitride was checked.", "levels": "Passed in HSE06 and DD-r²SCAN, and missed in the other two. 55 of 57 were found, and missed by 0.13 eV on average (10% of the gap), and by up to 0.67. DD-r²SCAN's missed by 0.13, HISS's by 0.18 and r²SCAN's by 0.28. Differences within a host missed by 0.14 eV, which is 90% of their mean size, though those over 0.2 eV had the right sign in 93% of pairs. The only three in oxides (Ga₂O₃ and ZnO) were all about 0.4 eV too shallow (34 to 71% of their depth). HSE06's gaps of GaN and AlN are 8% too narrow, and the other hybrids' 5 to 16% too wide. Oxides' gaps may be further off.", "relaxation_energies": "Missed. 20 were too large by 0.17 eV on average (53% of the measured mean), as an offset and not a factor, and the other hybrids' were larger still. In GaN about 0.07 eV of that comes from how the measured ones are defined. Changes within a host were good to 28%, and those over 0.1 eV had the right sign in 96% of pairs. Ten phonon energies were 37% too low, largely as they leave out the ions beyond the cell.", "light": "Missed. All 16 energies were too low, by 0.45 eV on average (17%; DD-r²SCAN's missed by 12% and HISS's by 11%) and by up to 1.3 in ZnO, though changes over 0.2 eV within a host all had the right sign. Ten widths in GaN were within 11% on average, but their order was unreliable.", "cross_sections": "Missed badly. 30 of 44 got a value. The 16 that release under three times their relaxation energy were off by a median factor of 10, and by up to 10⁵. The other 14 were off by a median factor of about 6,000, and by up to 10¹⁰ or more, nearly all too low, as were all 7 at attractive centres.", "barriers": "Missed. The cross-sections' own had a value for only 11, which missed by 0.02 eV on average, or as much as their size. Of the 16 classical barriers on the curves, 8 were under 0.1 eV, and the rest were 0.12 to 2.3 eV. So a high barrier or a small cross-section here doesn't show that the real capture is slow."}, "known_error": "A random sample, of 69 levels of 25 defects, was repeated in HSE06 in a cell about twice as large, at one k-point. In gaps over 2 eV the levels moved by 0.3% of the gap on average, the relaxation energies by 1.5% of their mean and the barriers by 5% of theirs. In narrower gaps those were 1.3%, 7% and 27%, the last mostly in a few cases. Cross-sections typically moved under twofold, but at worst by over 10⁵ (in Ge). By the later, fuller set of those repeats, about one in nine distances between the minima, and one in seven Huang–Rhys factors, moved by 10% or more. Searching 26 crossings in all coordinates changed their barriers by about 20% of their mean, and lowered 5 by over 0.1 eV. In a small cell, VASP's HSE06 repeated 172 sums of the two relaxation energies to 0.3% of their mean in the wider gaps, and to 0.5% in the narrower. In one more it ended in another electronic state, and was 55% higher. A barrier that rests on an extended curve is rough. Searching 61 defects again, with three times the random moves, found a lower state at 7 of their 183 stable charges (4%).", "definitions": "Q is the mass-weighted distance along the straight line from the higher charge's minimum (x = 0) to the lower's (x = 1). A charge's relaxation energy is its energy at the other's structure above its own minimum. Its phonon energy is from the cell's curvature along Q about that minimum, and its Huang–Rhys factor counts the phonons in its relaxation. A barrier on the curves is the least classical energy at which the two states meet, with the carrier at its band's edge. Tunnelling or a crossing off the line can make a real activation energy far lower, and a repulsive centre's field adds to it. Marcus's is (released − λ)²/4λ, for the mean relaxation energy λ, where the two are within twofold. A capture is inverted if it releases more than the final charge's relaxation energy. Light's energies are vertical ones, between the level and that band's edge. They're given where they lie in the gap and both charges keep the carrier on the defect, and don't show that it glows. A width is at half height, for a Gaussian. It takes one vibration along the line for all those in the cell, and so is narrower than they would give wherever soft and stiff ones both take part. A cross-section is for direct capture by many phonons alone, into one final structure, and is the coefficient over √(3kT/m), with the density-of-states mass. It leaves out capture through excited or hydrogen-like states, other vibrations, Auger capture and light, so a real one can be far larger. The carrier is taken to be in its band, though many oxides trap holes by themselves. A host's atom between the sites, with an empty site beside it, has sometimes just swung aside by about 1 Å, with its bonds whole. A small v is a vacancy.", "band_gap_eV": {"HSE06": 5.59, "DD-r²SCAN": 6.65, "HISS": 6.62, "r²SCAN": 4.91}, "level_above_valence_band_eV": {"HSE06": 2.66, "DD-r²SCAN": 3.2, "HISS": 3.17, "r²SCAN": 2.1}, "distance_between_the_minima_u½Å": {"HSE06": 3.53, "DD-r²SCAN": 3.55, "HISS": 3.55, "r²SCAN": 3.52}, "longest_move_of_an_atom_Å": {"HSE06": 0.55, "DD-r²SCAN": 0.55, "HISS": 0.54, "r²SCAN": 0.55}, "part_of_each_relaxation_energy_from_ions_beyond_the_cell_eV": 0.2, "states": [{"charge": 0, "net_spin_μB": 1, "structure_in_HSE06": "One Ga lies on a 4-fold site of Al, with 4 N at 1.88 to 1.93 Å. One N lies 0.81 Å from a 4-fold site of N, with 1 N at 1.35 Å and 3 Al at 1.84 to 2.18 Å. Those two atoms are 2.88 Å apart. Of the host's other atoms, these have drawn apart: Al–N from 1.89 to 2.56 Å and Al–N from 1.89 to 2.53 Å.", "relaxation_energy_eV": {"HSE06": 1.18, "DD-r²SCAN": 1.29, "HISS": 1.35, "r²SCAN": 1.09}, "phonon_energy_meV": {"HSE06": 41, "DD-r²SCAN": 42, "HISS": 43, "r²SCAN": 40}, "Huang_Rhys_factor": {"HSE06": 26.0, "DD-r²SCAN": 28.0, "HISS": 28.0, "r²SCAN": 24.0}}, {"charge": -1, "net_spin_μB": 0, "structure_in_HSE06": "One Ga lies on a 4-fold site of Al, with 4 N at 1.86 to 1.94 Å. One N lies 0.92 Å from a 4-fold site of N, with 1 N at 1.48 Å and 4 Al at 1.75 to 2.06 Å. Those two atoms are 2.93 Å apart. Of the host's other atoms, these have drawn apart: Al–N from 1.89 to 2.89 Å.", "relaxation_energy_eV": {"HSE06": 1.35, "DD-r²SCAN": 1.41, "HISS": 1.4, "r²SCAN": 1.34}, "phonon_energy_meV": {"HSE06": 63, "DD-r²SCAN": 64, "HISS": 65, "r²SCAN": 62}, "Huang_Rhys_factor": {"HSE06": 20.0, "DD-r²SCAN": 21.0, "HISS": 20.0, "r²SCAN": 20.0}}], "electron_capture": {"reaction": "Ga_Al–N_i(0) + e⁻ → Ga_Al–N_i(-1)", "centre": "neutral", "energy_released_eV": {"HSE06": 2.93, "DD-r²SCAN": 3.45, "HISS": 3.45, "r²SCAN": 2.8}, "barrier_on_the_curves_eV": {"HSE06": "not found, as the level stops moving", "DD-r²SCAN": "not found, as the level stops moving", "HISS": "not found, as the level stops moving", "r²SCAN": "not found, as the level stops moving"}, "Marcus's_barrier_eV": {"HSE06": 0.54, "DD-r²SCAN": 0.82, "HISS": 0.78, "r²SCAN": 0.52}, "emitted_light_eV": {"HSE06": 1.58, "DD-r²SCAN": 2.04, "HISS": 2.04, "r²SCAN": 1.47}, "absorbed_light_that_frees_the_carrier_eV": {"HSE06": 4.11, "DD-r²SCAN": 4.74, "HISS": 4.79, "r²SCAN": 3.89}, "no_cross_section": "The curves give none."}, "hole_capture": {"reaction": "Ga_Al–N_i(-1) + h⁺ → Ga_Al–N_i(0)", "centre": "attractive", "energy_released_eV": {"HSE06": 2.66, "DD-r²SCAN": 3.2, "HISS": 3.17, "r²SCAN": 2.1}, "Marcus's_barrier_eV": {"HSE06": 0.38, "DD-r²SCAN": 0.63, "HISS": 0.59, "r²SCAN": 0.16}, "emitted_light_eV": {"HSE06": 1.48, "DD-r²SCAN": 1.91, "HISS": 1.82, "r²SCAN": 1.01}, "its_width_at_0_K_eV": {"HSE06": 0.5, "DD-r²SCAN": 0.52, "HISS": 0.54, "r²SCAN": 0.48}, "absorbed_light_that_frees_the_carrier_eV": {"HSE06": 4.02, "DD-r²SCAN": 4.61, "HISS": 4.58, "r²SCAN": 3.44}, "doubts_on_the_cross_section": "An attractive centre often captures much faster through its hydrogen-like states.", "direct_multiphonon_cross_section_at_300_K_cm²": {"HSE06": 1.3e-20, "DD-r²SCAN": 2.2e-23, "HISS": 2.2e-22, "r²SCAN": 4.5e-18}, "its_range_among_the_hybrids_in_decades": 2.8, "in_HSE06": {"coupling_eV_per_u½Å": 0.0046, "coupling_taken_at": "Ga_Al–N_i(0)", "Sommerfeld_factor_at_300_K": 16.0, "coefficient_at_300_K_cm³_per_s": 1.2e-13, "cross_section_cm²": {"150 K": 1.7e-20, "450 K": 2e-20}, "its_activation_energy_near_300_K_eV": 0.01}}, "agreement_between_methods": {"the_level_lies": {"in the gap's lower half": "HSE06, DD-r²SCAN, HISS and r²SCAN"}, "the_electron's_capture_is": {"inverted": "HSE06, DD-r²SCAN, HISS and r²SCAN"}, "the_hole's_capture_is": {"inverted": "HSE06, DD-r²SCAN, HISS and r²SCAN"}, "range_of_λ_among_the_hybrids_as_percent_of_its_mean": 8}, "atoms_in_HSE06": {"orbital_that_takes_the_carrier": "By Löwdin's projections at x = 0.4 and one k-point, which can make like atoms differ, it has 48% on N2 (mostly p) and 28% on N1 (mostly p), and 1% on the half of the atoms that is furthest from the defect.", "bonds_and_near_distances_that_change_most_Å_from_0_to_-1": ["Al2–N2 2.528 → 1.845", "Al4–N1 2.457 → 2.056", "N1–Al2 1.843 → 2.044", "Al3–N1 2.179 → 1.999", "N1–N2 1.351 → 1.476", "N1–Al1 1.838 → 1.747"], "columns": "atom | place at x = 0, in Å from the defect's middle | move to x = 1, in Å | moments at x = 0 and 1, in μB | Bader charges likewise", "nearest_atoms": ["Ga1 | 0.18 -0.11 -1.43 | -0.04 -0.03 0.08 | 0.03 0.00 | 1.69 1.69", "N2 | 0.57 -0.35 0.40 | -0.43 -0.33 0.03 | 0.52 0.00 | -0.99 -1.49", "Al1 | 0.06 1.93 1.45 | 0.08 0.08 0.01 | 0.03 0.00 | 2.48 2.48", "Al2 | -1.63 -1.03 1.45 | 0.20 -0.01 -0.11 | 0.03 0.00 | 2.48 2.50", "N3 | -1.47 -1.00 -1.83 | -0.03 -0.03 -0.05 | 0.01 0.00 | -2.27 -2.29", "N4 | 0.12 1.76 -1.82 | 0.01 -0.02 0.03 | 0.01 0.00 | -2.27 -2.27", "N5 | 1.80 -1.05 -1.89 | -0.03 0.01 0.01 | 0.00 0.00 | -2.28 -2.29", "Al3 | 0.12 -0.07 3.58 | 0.02 0.03 -0.05 | 0.00 0.00 | 2.50 2.50", "Al4 | 1.94 -1.14 1.32 | -0.23 0.10 0.01 | 0.02 0.00 | 2.48 2.50"]}, "curves_in_HSE06": {"columns": "x | Q in u½Å | the cell's energy in eV above its own minimum, of Ga_Al–N_i(0) | of Ga_Al–N_i(-1). Brackets mark a point that the curve leaves out, as one charge's electrons are changing their state there or before it, and a dash one that wasn't obtained.", "points": ["-0.81 | -2.87 | 2.574 | (3.385)", "-0.61 | -2.14 | 1.397 | 2.315", "-0.41 | -1.46 | 0.612 | 1.650", "-0.30 | -1.05 | 0.293 | 1.397", "0.00 | 0.00 | 0.000 | 1.155", "0.20 | 0.71 | 0.076 | 1.095", "0.40 | 1.41 | 0.217 | 0.914", "0.60 | 2.12 | 0.361 | 0.569", "0.80 | 2.82 | 0.566 | 0.187", "1.00 | 3.53 | 0.983 | 0.000", "1.18 | 4.18 | 1.743 | 0.238", "1.29 | 4.54 | 2.390 | 0.627", "1.41 | 4.98 | 3.471 | 1.435", "1.53 | 5.40 | (4.882) | 2.643"]}, "host_crystal": {"primitive_cell_Å": ["3.1071 0.0000 0.0000", "-1.5536 2.6908 0.0000", "0.0000 0.0000 4.9789"], "supercell_matrix": [[-4, 0, 0], [1, -2, 2], [2, 5, 0]], "nearest_image_Å": 12.4, "means_over_directions_in_r²SCAN": {"optical_permittivity": 4.24, "static_permittivity": 8.23, "mean_longitudinal_optical_phonon_meV": 113}, "masses_of_one_band_and_valley_in_HSE06": {"electron": {"density_of_states": 0.3, "harmonic_mean": 0.3}, "hole": {"density_of_states": 1.6, "harmonic_mean": 0.64}}}, "notes_on_the_results": {"notes_with_values_in_HSE06_unless_they_name_another_method": ["In the search for starts this pair at 0 and -1 lay above its separated parts at every Fermi level, so there it isn't bound, and would last only while they can't move.", "In HSE06, DD-r²SCAN, HISS and r²SCAN the level stops moving along the line before it reaches the conduction band. An excited state, which an extended curve may follow, or other motions could still take it there, so this doesn't show that electrons are captured slowly."]}, "run_times": ["HSE06 relaxation and search for lower electronic states in our DFT code, 3 runs (161 atoms): 15 to 25 s each on one H100.", "HSE06 in our DFT code: both charges' relaxations, the points of both curves, and the searches for lower electronic states (161 atoms): 125 s on one H100.", "HSE06 relaxation of the perfect supercell, and band edges in the primitive cell, in our DFT code (160 atoms): 16 s on one H200.", "HSE06 electron–phonon couplings with the band edges in our DFT code (161 atoms): 94 s on one H100.", "DD-r²SCAN in our DFT code: both charges' relaxations, the points of both curves, and the searches for lower electronic states (161 atoms): 193 s on one H100.", "DD-r²SCAN relaxation of the perfect supercell, and band edges in the primitive cell, in our DFT code (160 atoms): 17 s on one H200.", "HISS in our DFT code: both charges' relaxations, the points of both curves, and the searches for lower electronic states (161 atoms): 299 s on one H100.", "HISS relaxation of the perfect supercell, and band edges in the primitive cell, in our DFT code (160 atoms): 34 s on one H200.", "r²SCAN in our DFT code: both charges' relaxations, the points of both curves, and the searches for lower electronic states (161 atoms): 540 s on 32 vCPUs (AMD EPYC 9755).", "r²SCAN relaxation of the perfect supercell, and band edges in the primitive cell, in our DFT code (160 atoms): 12 s on one H200."]}